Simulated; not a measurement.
{"formula": "SrMgP3O2N5", "space_group": "P2_1/c", "property": "point defect", "of": {"defect": "Mg on Sr's site"}, "method": {"name": "r²SCAN supercell at one k-point, searched from several starting structures in PBEsol, relaxed in VASP, given its energies by single points in our DFT code, corrected for its size, and set against HSE06's band edges", "program": "VASP 6.6.1 for the supercells' structures, with our DFT code for their energies, our DFT code for the band edges and the permittivity, and pydefect 0.10.1 for the correction", "known_error": "This sort of defect wasn't checked systematically, but donors' levels deeper than 0.1 eV were 0.4 eV from measured ones on average, and anion vacancies' 0.6 eV; formation energies were 0.5 eV off for Schottky and Frenkel pairs, nearly all in halides, and a like calculation of neutral oxygen vacancies was 0.8 eV off. All those tests but the oxygen vacancies' had VASP's energies for the supercells, and not our DFT code's. The cells weren't relaxed again in our DFT code, which would usually change the energies only slightly. A capture's relaxation and emission peak are more sensitive to that."}, "notes": ["Charges from +2 to −2 were calculated, in a supercell of 96 atoms whose images lie 9.6 Å apart. There, at one mean-value k-point, away from Γ, VASP relaxed 17 defect structures with PBEsol, and then, with r²SCAN, the best at each charge that the defect held. A relaxation stops, often at its first step in the second functional, once it is predicted to gain under 4 meV more in the first or 8 meV in the second, and that gain is counted. One that runs out of steps may have up to 50 meV left. The size correction (after Kumagai and Oba) uses a static permittivity of 9.3 to 10.6 by axis.", "N₂ and O₂ are taken as no richer than at 1000 K and 1 bar, and all else is at 0 K.", "The remaining notes are on the crystal's structure and ground state.", "The gap in r²SCAN is typically 20 to 30% too narrow, by our tests."], "caution": "Some of these results are doubtful; see the notes after them.", "values": {"host_band_gap_eV": 5.62, "stable_charges": [0, -1], "transition_levels": [{"charges": "0/-1", "above_valence_band_eV": 5.03, "below_conduction_band_eV": 0.58}], "formation_energy_with_fermi_level_at_valence_band_top_eV": {"0": 1.08, "-1": 6.11, "-2": 11.87}, "formation_energy_with_fermi_level_in_mid_gap_eV": 1.08, "growth_for_these_energies": {"favours_the_defect": "most", "chemical_potentials_from_elements_at_0_K_eV": {"Mg": -2.17, "Sr": -3.74}, "in_equilibrium_with": ["N₂ gas at 1000 K and 1 bar", "elemental P", "solid Mg₄P₆ON₁₂ (structure by analogy)", "solid Mg₃(PO₄)₂ from the Materials Project"]}, "opposite_growth": {"chemical_potentials_from_elements_at_0_K_eV": {"Mg": -2.47, "Sr": -3.29}, "in_equilibrium_with": ["solid SrP₂N₄ from the Materials Project", "solid Sr₃(PO₄)₂ from the Materials Project"], "adds_to_formation_energy_eV": 0.75}, "unpaired_electrons": {"0": 0, "-1": 1}, "capture_of_a_carrier": {"charge_before": -1, "captures": "hole", "zero_phonon_line_eV": 5.03, "relaxation_energy_eV": 1.08, "mean_phonon_energy_meV": 60, "huang_rhys_factor": 18.0, "classical_barrier_to_nonradiative_capture_eV": 3.62, "emission_peak_if_radiative_eV": 3.95, "emission_width_at_300_K_eV": 0.66}}, "structure": {"cell": {"a": 6.942, "b": 6.622, "c": 13.954, "beta": 118.42}, "sites": [["Sr", "4e", 0.0188, 0.2457, 0.3935], ["Mg", "4e", 0.4797, 0.0065, 0.115], ["P", "4e", 0.2242, 0.2406, 0.7102], ["P", "4e", 0.2408, 0.7245, 0.9116], ["P", "4e", 0.4366, 0.5172, 0.1195], ["O", "4e", 0.2125, 0.0917, 0.1298], ["O", "4e", 0.2788, 0.55, 0.4502], ["N", "4e", 0.0142, 0.6997, 0.7992], ["N", "4e", 0.2295, 0.5822, 0.0029], ["N", "4e", 0.3243, 0.0239, 0.6971], ["N", "4e", 0.3911, 0.2046, 0.3381], ["N", "4e", 0.4478, 0.6889, 0.8898]], "relaxed_in": "r²SCAN", "starting_structure": "a calculated one from the Materials Project"}, "ground_state": {"method": "r²SCAN", "program": "our DFT code", "energy_above_hull_meV_per_atom": 0, "magnetic_order": "none"}, "notes_on_the_results": {"notes": ["Aligned by the mean electrostatic potential, HSE06's valence-band top lies 0.65 eV below r²SCAN's, and its conduction-band bottom 0.20 eV above r²SCAN's, whose gap is 4.77 eV with the supercell's settings. Unless it is said below, a deep level stays put while those edges move, so its depth changes by that edge's shift.", "The formation energies and levels are from single points in our DFT code with r²SCAN, at the same k-point, on the structures that VASP relaxed: the perfect cell's and the defect's at charges of +2, 0, −1 and −2, and also as the trapped hole distorts it. The elements' energies are our DFT code's too, as the chemical potentials are. The structures, the spins, the orbitals that decide which states count and the relaxation that follows a capture are VASP's. So are r²SCAN's own gap and band edges above, and the energy by which the perfect crystal traps a carrier, which therefore compares only roughly with the energies here.", "At a charge of 0, it has 5 N at 2.16 to 2.64 Å, where Sr had 3 O at 2.57 to 3.10 Å and 5 N at 2.61 to 3.04 Å (of which 3 O are now 3.27 to 4.05 Å away and 1 N is now 3.39 Å away), and lies 1.0 Å off the site. At a charge of −1, with one unpaired electron and 49% of the atoms' spin on one Mg, it has 5 N at 2.28 to 2.97 Å, where Sr had 3 O at 2.57 to 3.10 Å and 5 N at 2.61 to 3.04 Å (of which 3 O are now 3.09 to 3.80 Å away and 1 N is now 3.21 Å away), and lies 0.6 Å off the site. At a charge of +1 the defect has the localised hole. 38% of its orbital is on one N, with 38% in all on three more N nearby. The first N's 2 bonds to P, of 1.61 Å, lengthen by 0.02 Å, and its bond to Sr, of 2.62 Å, lengthens by 0.04 Å.", "At a charge of −2 it or the atoms near it can rearrange, but the best such structure that was found misses being stable by 0.14 eV where it comes nearest: it has 3 N at 2.34 to 3.22 Å and 2 O at 2.72 to 2.86 Å, where Sr had 3 O at 2.57 to 3.10 Å and 5 N at 2.61 to 3.04 Å (of which 1 O is now 3.59 Å away and 2 N are now 3.22 to 3.33 Å away), and lies 0.5 Å off the site.", "At a charge of −1 the defect can capture a hole from the valence-band top, which frees 5.03 eV. The atoms then move, by 3.0 amu^½ Å in mass-weighted distance, and give 1.08 eV to phonons, so the emission peaks at 3.95 eV. Of that relaxation, 0.33 eV is the correction for the cell's size, mostly for the ions' polarisation beyond it. The motion and its forces are only those within the cell. By the forces that set off that motion, the phonons' mean energy is 60 meV, and so the Huang–Rhys factor is 18. That makes the band 0.60 eV wide at half its height in the cold, and 0.66 eV at 300 K. The two states' parabolas cross 3.6 eV up, which is the classical barrier to capture without light. Any error in HSE06's gap passes into these energies. Stiff modes rule the phonons' mean energy, so the Huang–Rhys factor is a lower bound. The hole is taken from its band's edge, though by this method it first traps itself in this crystal, by 0.43 eV, which would lower the zero-phonon line by as much. In our tests in GaN, this method's emission peaks were 0.15 to 0.9 eV too low.", "A hole traps itself beside it by 0.56 eV, and in the perfect crystal by 0.43 eV, both by VASP, so the defect hardly binds it, and the energy and levels at a charge of +1 aren't counted.", "These numbers aren't settled, and are only for information. With the Fermi level at the valence-band top, the formation energy came out at 4.43 eV at a charge of +2 and 0.53 eV at +1. A localised carrier's energy is from an orbital of the distorted cell without it, and moves with its band edge from r²SCAN to HSE06. Counted from the valence-band top, the runs put the level (+1/0) at 0.55 eV.", "By this method, the last electron at a charge of −1 is bound hardly more deeply, if at all, than one that traps itself in the perfect crystal, which gains 0.66 eV with its self-interaction avoided. So it may belong or pass to the host, and that charge may not be stable. An electron that might trap itself beside it wasn't sought. Only the nearest neighbours are listed, so longer bonds may be left out. HSE06 often makes so wide a gap too narrow, by a few tenths of an eV or, in the widest, by over 2 eV, so levels may lie further from one edge or both than is given, and one just inside the true gap may be missed. The edges' error also passes into the formation energies of charged states, and of those with a shallow or localised carrier."]}, "run_times": {"this_property": ["Our DFT code, r²SCAN single point (48 atoms, 18 k-points): 12 s on 16 vCPUs (Intel Xeon).", "Our DFT code, HSE06 single point with band energies (48 atoms, 8 k-points, bands at 1 k-point): 92 s on 16 vCPUs (AMD EPYC).", "Our DFT code, r²SCAN single point with band energies (48 atoms, 36 k-points, bands at 4 k-points): 18 s on 16 vCPUs (Intel Xeon).", "Our DFT code, r²SCAN DFPT Γ-point phonons, permittivity and Born charges with their ground state (48 atoms, 18 k-points, further k-points of its own for the field's response): 2.3 min on 16 vCPUs (AMD EPYC).", "pydefect, finite-size charge corrections, 29 runs: 1 to 5 s each on 4 vCPUs (AMD EPYC), summing to 77 s.", "Our DFT code, r²SCAN single point, 6 runs (96 atoms, 1 k-point): from 25 s to 86 s (spin-polarised, charged cell) on 4 vCPUs (Intel Xeon), summing to 5.2 min.", "Our DFT code, r²SCAN single point with band energies (48 atoms, 36 k-points, bands at 12 k-points): 66 s on 4 vCPUs (Intel Xeon).", "Its runs, timed or not, include those on the perfect crystal, and any on an element, but not those behind its hull of competing phases."]}}